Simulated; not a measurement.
{"formula": "K2Ag2SnSe4", "space_group": "P2/c", "property": "relaxed structure and formation energy", "method": {"name": "r²SCAN+rVV10", "program": "dft", "known_error": "On compounds with a large volume per atom in our tests, it missed measured formation enthalpies by 0.06 eV per atom and volumes by 1.7% on average. Its competing phases and elements may have used any of our builds. Put on one zero, their energies agreed within 0.13 meV per atom in nine of ten, but about one magnetic run in fifty ended in another state."}, "notes": ["A learned potential took the relaxation's first steps, and DFT finished it. No distortion of lower symmetry was looked for, except any that an order of spins or orbitals brings, so the crystal may be unstable against one.", "The values with spin–orbit coupling rest on a further run, with no atom moved. All the others leave it out.", "The hull is built from a list of measured and predicted phases of these elements, in the same method. Most of those were relaxed by a learned potential and then loosely by DFT, which in a few left the potential's cell as it was.", "In our tests the cohesive energies of 22 transition metals missed by 0.4 eV per atom on average, and a compound carries its elements' errors in proportion.", "A label such as K1 counts that element's sites, in the structure's order.", "The formation energy is relative to bcc K, fcc Ag, grey Sn and trigonal Se.", "Our list of phases has no other structure of this formula, so none was compared.", "r²SCAN+rVV10 puts Cu's and Ag's filled d levels too high, so such a compound's gap is typically 0.6 to 1.1 eV too narrow, and can close."], "values": {"formation_energy_eV_per_atom": -0.749, "energy_above_hull_meV_per_atom": 0, "cohesive_energy_eV_per_atom": 3.24, "band_gap_eV": 1.24, "gap_is_direct": false, "least_direct_gap_eV": 1.27, "density_g_per_cm3": 4.89, "volume_Å3_per_atom": 27.47, "magnetic_order": "none", "formation_energy_with_spin_orbit_eV_per_atom": -0.747, "band_gap_with_spin_orbit_eV": 1.23, "least_direct_gap_with_spin_orbit_eV": 1.23, "dimensions_of_bonding": 3, "is_polar": false, "nearest_neighbours_Å": {"Sn–Se": 2.54, "Ag–Se": 2.62, "K–Se": 3.32}, "neighbours": {"K1": "8 Se at 3.32 to 3.63 Å [KSe₈ cube]", "K2": "8 Se at 3.41 to 3.66 Å [KSe₈ cube]", "Ag": "4 Se (2 at 2.62 and 2 at 2.88 Å) and 2 Ag at 2.99 and 3.00 Å [AgSe₄ tetrahedron, uneven bonds, angles 93 to 123°]", "Sn": "4 Se at 2.54 Å [SnSe₄ tetrahedron, angles 99 to 119°]", "Se1": "1 Sn at 2.54 Å, 2 Ag at 2.62 and 2.88 Å and 4 K at 3.41 to 3.63 Å", "Se2": "1 Sn at 2.54 Å, 2 Ag at 2.62 and 2.88 Å and 4 K at 3.32 to 3.66 Å"}, "shortest_distances_of_other_pairs_Å": {"Ag–Sn": 3.42, "K–Ag": 3.89}, "lowest_mixture_of_other_formulas": [{"formula": "KAg3Se2", "space_group": "C2/m", "share_of_atoms": 0.333, "formation_energy_eV_per_atom": -0.496, "structure_is_from": "the Materials Project"}, {"formula": "KAgSnSe3", "space_group": "P4cc", "share_of_atoms": 0.333, "formation_energy_eV_per_atom": -0.692, "structure_is_from": "the Materials Project"}, {"formula": "K2SnSe3", "space_group": "Cmce", "share_of_atoms": 0.333, "formation_energy_eV_per_atom": -1.053, "structure_is_by_analogy": true}], "energy_above_that_mixture_meV_per_atom": -2}, "measured": ["Measured at an unlisted temperature: a = 7.575 Å, b = 5.920 Å, c = 12.148 Å and β = 113.56° (Chen et al., Chemistry of Materials 12, 2385, 2000; COD 4001727). The relaxed volume is 1.0% smaller. In the measured cell, the relaxed fractional coordinates put every atom within 0.06 Å of its measured place.", "Measured on K2Ag2SnSe4 (monoclinic): band gap 1.8 eV (single crystal).", "Measured on K2Ag2SnSe4 (monoclinic): density 4.845 g/cm³ (single crystal, X-ray density).", "Measured: volume 27.74 Å³/atom (diffraction)."], "structure": {"cell": {"a": 7.582, "b": 5.812, "c": 12.249, "beta": 113.65}, "sites": [["K", "2a", 0, 0, 0], ["K", "2e", 0, 0.4759, 0.25], ["Ag", "4g", 0.5019, 0.2495, 0.0298], ["Sn", "2f", 0.5, 0.7489, 0.25], ["Se", "4g", 0.2629, 0.0294, 0.8092], ["Se", "4g", 0.2638, 0.4762, 0.5739]], "relaxed_in": "r²SCAN+rVV10", "before_relaxation": {"source": "a measured one from the Crystallography Open Database", "space_group": "P2/c", "cell": {"a": 7.575, "b": 5.92, "c": 12.148, "beta": 113.56}, "sites": [["K", "2a", 0, 0, 0], ["K", "2e", 0, 0.4772, 0.25], ["Ag", "4g", 0.4991, 0.2499, 0.0331], ["Sn", "2f", 0.5, 0.7509, 0.25], ["Se", "4g", 0.2672, 0.0306, 0.8104], ["Se", "4g", 0.2667, 0.4701, 0.5746]]}}, "notes_on_the_results": {"notes": ["Through its 4 Se, Ag shares edges with 2 Ag and 1 Sn, and corners with 2 Sn. Through its 4 Se, Sn shares edges with 2 Ag, and corners with 4 Ag. That count leaves out K.", "The relaxed crystal is itself among the listed phases, one from the Materials Project, and the Materials Project or the COD lists a sample in its space group.", "No moments survive from a start with parallel spins.", "The band gap is indirect, from a point near k = (0.33, 0.32, −0.41) to Γ. The least direct gap lies at Γ. Here k is in the reciprocal axes of the conventional cell."]}, "run_times": {"relaxation_and_ground_state": ["r²SCAN+rVV10 single point, 3 runs (18 atoms): from 11 s (12 k-points) to 39 s (80 k-points) on 4 vCPUs, summing to 70 s.", "r²SCAN+rVV10 relaxation (18 atoms, 18 k-points, 6 steps): 19 s on 4 vCPUs (Intel Xeon 6975P-C).", "r²SCAN+rVV10 single point with band energies, 3 runs (18 atoms, 18 k-points): from 34 s (bands at 25 k-points) to 46 s (bands at 73 k-points) on 4 vCPUs, summing to 1.9 min.", "r²SCAN+rVV10+SOC single point with band energies (18 atoms, 12 k-points, bands at 12 k-points): 18 s on 16 vCPUs (AMD EPYC).", "Together these used 18 vCPU-minutes."]}}